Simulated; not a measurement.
{"formula": "Tl3BSe3", "space_group": "P2_1/m", "property": "point defect", "of": {"defect": "Pb on Tl's site", "site": ["Tl", "4f", 0.2679, 0.5571, 0.6672]}, "method": {"name": "r²SCAN+rVV10 supercell at one k-point, searched from several starting structures in PBEsol, corrected for its size, and set against HSE06's band edges", "program": "VASP 6.6.1, with our DFT code for the band edges and the permittivity, and pydefect 0.10.1 for the correction"}, "notes": ["Charges from +1 to −1 were calculated, in a supercell of 56 atoms whose images lie 12.2 Å apart. There, at one mean-value k-point, away from Γ, VASP relaxed eleven defect structures with PBEsol, and then, with r²SCAN+rVV10, the best at each charge that the defect held. A relaxation stops, often at its first step in the second functional, once it is predicted to gain under 4 meV more in the first or 8 meV in the second, and that gain is counted. One that runs out of steps may have up to 50 meV left. The size correction (after Kumagai and Oba) uses a static permittivity of 22 to 32 by axis. Of two sites it is on the one that is lowest at a charge of +1, by 0.10 eV in PBEsol. Its other charges were started only there, and on another site its levels may differ.", "Only the nearest neighbours are listed, so longer bonds may be left out.", "The remaining notes are on the crystal's structure and ground state.", "Without spin–orbit coupling, a narrow gap in r²SCAN+rVV10 of a compound of Sb, Te, Hg or Tl can be too wide as well as too narrow.", "With spin–orbit coupling a gap in r²SCAN+rVV10 is usually too narrow, so it needn't be nearer the real one than the gap without."], "structure": {"cell": {"a": 5.546, "b": 10.098, "c": 6.832, "beta": 97.01}, "sites": [["Tl", "2e", 0.1921, 0.25, 0.0201], ["Tl", "4f", 0.2679, 0.5571, 0.6672], ["B", "2e", 0.6071, 0.25, 0.7389], ["Se", "2e", 0.3106, 0.25, 0.5519], ["Se", "4f", 0.2456, 0.5822, 0.1669]], "relaxed_in": "r²SCAN+rVV10", "starting_structure": "a measured one from the Crystallography Open Database"}, "values": {"host_band_gap_eV": 1.23, "stable_charges": [1, 0], "transition_levels": [{"charges": "+1/0", "above_valence_band_eV": 1.23, "below_conduction_band_eV": 0.01, "kind": "shallow donor"}], "formation_energy_with_fermi_level_at_valence_band_top_eV": {"+1": 0.13, "0": 1.36}, "formation_energy_with_fermi_level_in_mid_gap_eV": 0.75, "growth_for_these_energies": {"favours_the_defect": "most", "chemical_potentials_from_elements_at_0_K_eV": {"Pb": -1.04, "Tl": -0.49}, "in_equilibrium_with": ["solid Tl₄B₉Se₉ (structure by analogy)", "solid PbSe from the Materials Project", "solid Tl₄PbSe₃ from the Materials Project"]}}, "ground_state": {"method": "r²SCAN+rVV10", "program": "our DFT code", "energy_above_hull_meV_per_atom": 0, "magnetic_order": "none"}, "notes_on_the_results": {"notes": ["Aligned by the mean electrostatic potential, HSE06's valence-band top lies 0.10 eV below r²SCAN+rVV10's, and its conduction-band bottom 0.09 eV above r²SCAN+rVV10's, whose gap is 1.05 eV with the supercell's settings. These values leave out spin–orbit coupling, which narrows the ground state's gap by 0.14 eV. Unless it is said below, a deep level stays put while those edges move, so its depth changes by that edge's shift.", "The level (+1/0) is shallow: no deeper state of its electron was found by a search that began in PBEsol, and a hydrogen-like model with a calculated band mass of 0.28 free-electron masses binds it by under 0.01 eV.", "At a charge of +1, it has 6 Se at 2.90 to 3.56 Å, 2 B at 3.36 to 3.40 Å and 1 Tl at 3.79 Å, where Tl had 6 Se at 3.13 to 3.51 Å, 2 B at 3.53 to 3.63 Å and 1 Tl at 3.70 Å, and lies 0.3 Å off the site.", "Spin–orbit coupling is left out, and could move a level in the 6p shell of Pb by half an eV or more, though hardly one in its 6s shell. At a charge of −1 the extra electrons spread widely from each of the search's usual starting structures that settled in PBEsol, whose conduction band lies too low. So four distorted starting structures were relaxed again at a k-point where that band lies 0.43 eV higher. The lowest structure that kept those electrons localised gave no such state back at the usual k-point, with its atoms held. A DX centre isn't ruled out."], "on_the_method": {"known_error": "Twenty donors' levels were 0.15 eV from measured ones on average, but the seven deeper than 0.1 eV were 0.4 off and the worst 1.4; formation energies were 0.5 eV off for Schottky and Frenkel pairs, nearly all in halides, and a like calculation of neutral oxygen vacancies was 0.8 eV off."}}, "run_times": {"this_property": ["Our DFT code, r²SCAN single point (14 atoms, 24 k-points): 13 s on 4 vCPUs (AMD EPYC).", "Our DFT code, r²SCAN single point (14 atoms, 108 k-points): 11 s on 16 vCPUs (AMD EPYC).", "Our DFT code, r²SCAN single point with band energies, 3 runs (14 atoms, 24 k-points): from 10 s (bands at 57 k-points) to 13 s (bands at 78 k-points) on 16 vCPUs (AMD EPYC), summing to 33 s.", "Our DFT code, HSE06 single point with band energies (14 atoms, 40 k-points, bands at 5 k-points): 4.2 min on 16 vCPUs (AMD EPYC).", "Our DFT code, r²SCAN single point with band energies (14 atoms, 72 k-points, bands at 4 k-points): 17 s on 4 vCPUs (AMD EPYC).", "Our DFT code, r²SCAN DFPT Γ-point phonons, permittivity and Born charges with their ground state (14 atoms, 60 k-points, further k-points of its own for the field's response): 2.7 min on 16 vCPUs (AMD EPYC).", "pydefect, finite-size charge corrections, 11 runs: 2 to 4 s each on 4 vCPUs, summing to 31 s.", "Its runs, timed or not, include those on the perfect crystal, and any on an element, but not those behind its hull of competing phases."]}}